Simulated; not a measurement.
{"material": "amorphous SiO₂/largely crystalline HfO₂ with an oxide layer of Tc", "family": "dipole layers between amorphous silica and largely crystalline hafnia", "design": {"dopant": "Tc", "codopant": null, "share": 50}, "added_cations_1e14_per_cm2": {"Tc": 7.26}, "method": "Learned potentials made this structure. NEP89 quenched the two films, and PET-MAD relaxed them, and then, with every mass set to 25 u, melted the middle of the stack at 5000 K, held it at 3200 K for 4.5 ps, cooled it to 1400 K in 9 ps and then to 100 K, and relaxed it. r²SCAN at 500 eV (PAW, Γ point, dipole correction) then relaxed it for up to 12 steps, towards 0.12 eV/Å. Atoms tagged 0 stayed where the potentials put them, and those tagged 2 moved as one body. The undoped stacks' and crystalline oxides' values were calculated beforehand in the DFT code, with the same PAW files. A threshold shift is the vacuum step of a blank, which is the same stack with a layer of HfO₂, less this stack's. In trials with Tc alone, no chain of bonds joined the silica to the hafnia in 8 of 11 cells. The shift of such a cell is that of two separate faces with the oxide between them, and not of a bonded gate stack.", "check_against_measurements": "This method missed its check: for six elements, differences between mean shifts were 0.32 V off, where 0.25 was allowed and predicting no change gives 0.44. That supports a large change's direction, and not its size. The other quantities are unchecked. No measured shift was compared for Tc.", "limits": "There is no silicon channel, gate metal or fixed charge, and the layer was put at the interface by hand. The potentials have no explicit long-range electrostatics. PET-MAD's energies favour large dipoles more than r²SCAN's do, so it probably exaggerates differences between layers. The slab's free faces can set its gap. The melt's height is fixed by an assumed volume for each oxide, which the added thickness mostly repeats.", "note": "This is one small glass. Its step scatters from glass to glass by 0.6 to 1.2 V, depending on the layer, so only the mean of many is a prediction. A state's shares are as the DFT code divides it among the atoms, and another division would give other shares.", "zero_of_the_shifts": "The blank only adds HfO₂ to HfO₂, which should shift nothing, yet its vacuum step lies 0.26 ± 0.05 V from that of the stack with no layer, for an unknown cause. So the zero of these shifts is unsure by about that much, and those from the blank were mostly more negative than the measured ones.", "r2SCAN": {"vacuum_step_hafnia_less_silica_eV": -2.861, "slab_gap_eV": 0.288, "highest_filled_state_shares": {"O": 0.95, "Si": 0.04, "Hf": 0.0, "Tc": 0.01}, "lowest_empty_state_shares": {"O": 0.5, "Si": 0.0, "Hf": 0.01, "Tc": 0.49}, "threshold_shift_V": 2.127, "largest_force_left_eV_per_angstrom": 1.289, "dopants": {"Tc": {"effective_coordination_number": 3.82, "oxygen_bond_angstrom": 1.717, "share_of_its_oxygens_on_Si": 0.16, "share_of_its_oxygens_on_Hf": 0.28}}, "Si_O_Si_bridges": 45, "oxygens_on_one_Si": 6, "O_O_bonds": 0}, "structure_from_the_learned_potentials": {"cell_angstrom": [10.5, 10.5, 33.0], "elements": "O O Si O O O O O O O Si O O O Si Si O O Si Si O O Si Si O O Si O Si Si O Si Si Si Si Si O Si Si O Si O Si O O O O O Si O O O O O O Si O O O O O O O Si O O Si O O O O O O Hf Hf Hf O O O Hf O O O O O Hf O O O Hf Hf Hf O O O Hf O O O O O Hf O O O O O O O Hf O O O O Hf O Hf O O Hf Hf O O O Hf O O O O O Hf O Hf Hf Hf Hf O Hf O O O Hf O Hf O O Tc O O Tc O O O Tc O Tc O O O Tc O O Tc O O O O O O O O Tc O Tc O O O O O O", "tags": "101000101101001011110110100000111000111111111010111100001000001000010111221122212111221111121222212112122121221211111212211122222221111211122221111111111111111111111111111111111111", "positions_angstrom": [[8.192, 8.832, 10.305], [10.096, 2.97, 6.392], [1.126, 9.818, 11.64], [10.276, 7.886, 8.515], [8.275, 9.634, 7.871], [0.673, 5.413, 7.633], [8.159, 4.869, 10.608], [6.567, 9.819, 5.726], [1.244, 6.246, 10.05], [3.705, 5.996, 17.054], [7.968, 6.648, 6.74], [2.319, 8.225, 18.067], [10.433, 0.871, 7.936], [6.603, 4.826, 8.732], [7.146, 9.356, 11.496], [10.237, 1.318, 6.381], [4.277, 2.976, 16.276], [8.318, 2.139, 10.247], [7.237, 1.978, 11.449], [2.29, 5.577, 11.115], [8.426, 7.992, 5.885], [3.723, 1.888, 11.315], [4.115, 3.22, 14.63], [3.906, 7.888, 8.29], [2.415, 10.439, 12.39], [9.047, 0.356, 5.757], [1.273, 0.52, 8.767], [5.052, 3.951, 6.911], [8.095, 9.594, 6.258], [8.754, 8.41, 8.823], [8.085, 2.244, 12.837], [4.834, 7.311, 11.012], [3.157, 2.671, 10.028], [2.573, 0.771, 6.227], [4.541, 2.48, 7.362], [5.128, 10.182, 6.392], [2.178, 3.406, 20.584], [2.938, 1.452, 12.65], [9.088, 3.548, 13.057], [6.822, 4.402, 16.324], [6.578, 4.703, 10.359], [5.84, 8.405, 11.706], [1.397, 3.817, 13.467], [2.908, 4.247, 10.352], [2.627, 3.952, 14.533], [2.347, 10.496, 7.663], [8.015, 9.174, 12.874], [4.578, 6.407, 8.142], [9.084, 3.574, 10.283], [9.954, 3.606, 11.641], [5.746, 5.981, 10.853], [6.205, 3.248, 11.072], [7.896, 7.128, 8.309], [5.435, 1.147, 7.074], [3.135, 2.264, 6.566], [9.962, 4.317, 7.354], [6.702, 0.43, 11.38], [4.354, 2.448, 8.968], [2.32, 7.533, 8.052], [6.473, 6.124, 6.383], [8.878, 5.3, 6.63], [1.109, 0.936, 5.546], [4.292, 8.277, 9.795], [0.96, 6.769, 8.527], [9.624, 3.639, 8.8], [4.681, 8.892, 7.277], [5.628, 5.337, 7.534], [1.822, 1.934, 9.421], [3.78, 10.468, 5.468], [10.174, 10.259, 12.231], [1.625, 2.39, 12.724], [0.939, 8.26, 12.114], [5.775, 5.61, 25.522], [7.029, 2.108, 27.103], [3.494, 0.164, 21.947], [5.932, 2.072, 23.372], [8.498, 5.612, 25.708], [5.775, 2.109, 25.521], [5.737, 0.36, 27.478], [0.85, 5.592, 23.404], [5.736, 7.365, 27.478], [7.308, 2.073, 21.814], [2.254, 8.965, 21.867], [9.943, 7.207, 23.676], [0.483, 3.861, 27.47], [9.614, 7.361, 25.996], [1.95, 7.316, 23.703], [4.853, 5.594, 21.962], [7.115, 3.777, 23.625], [3.478, 7.344, 22.257], [8.593, 0.404, 22.116], [7.032, 9.107, 27.103], [4.585, 0.346, 23.793], [3.25, 2.112, 25.717], [5.778, 9.106, 25.52], [9.612, 3.861, 25.995], [0.483, 0.36, 27.47], [7.189, 7.474, 23.702], [8.499, 9.11, 25.709], [9.893, 2.158, 21.912], [0.05, 3.733, 19.067], [4.362, 7.364, 26.008], [9.939, 9.153, 21.947], [8.179, 7.359, 27.526], [2.924, 3.861, 27.53], [4.672, 7.339, 23.896], [5.736, 3.863, 27.478], [1.945, 3.723, 23.36], [8.177, 3.861, 27.522], [1.774, 9.11, 27.103], [1.893, 0.579, 23.14], [0.482, 7.361, 27.47], [10.219, 8.977, 18.585], [9.91, 0.374, 23.857], [6.199, 5.647, 23.477], [7.157, 0.417, 23.676], [0.635, 2.136, 23.455], [0.526, 5.605, 25.514], [7.805, 5.663, 22.174], [1.776, 5.608, 27.102], [7.031, 5.611, 27.103], [4.622, 3.834, 23.869], [7.41, 9.201, 21.854], [9.872, 3.953, 23.819], [9.613, 0.362, 25.997], [3.247, 9.113, 25.717], [2.923, 0.361, 27.532], [3.248, 5.612, 25.716], [0.522, 2.109, 25.515], [8.179, 0.359, 27.525], [4.364, 0.362, 26.009], [2.816, 1.801, 18.348], [8.562, 7.584, 22.148], [0.841, 9.123, 23.335], [6.074, 9.178, 23.454], [4.364, 3.863, 26.006], [1.268, 4.847, 16.835], [3.581, 4.006, 22.126], [10.236, 1.085, 17.732], [0.524, 9.106, 25.515], [8.496, 2.11, 25.709], [1.776, 2.11, 27.102], [2.922, 7.361, 27.531], [8.493, 3.727, 22.096], [8.74, 0.407, 20.043], [8.059, 4.232, 20.016], [3.762, 8.667, 18.943], [1.557, 5.09, 12.466], [5.748, 6.461, 14.695], [0.998, 4.607, 20.11], [1.078, 0.421, 20.074], [5.392, 3.952, 14.106], [10.372, 3.698, 14.08], [2.06, 6.312, 17.037], [3.98, 7.387, 20.081], [8.018, 5.753, 19.114], [8.252, 6.384, 15.375], [1.153, 9.996, 10.012], [5.048, 8.717, 17.888], [9.738, 8.49, 13.031], [1.573, 5.943, 19.165], [4.74, 9.073, 21.968], [10.215, 0.091, 19.089], [3.677, 10.181, 19.802], [4.36, 2.099, 21.868], [10.354, 5.045, 21.474], [5.513, 1.434, 18.345], [3.442, 6.657, 11.56], [1.71, 7.199, 15.665], [9.065, 5.648, 17.815], [4.438, 3.863, 19.096], [6.991, 5.344, 14.92], [10.094, 8.552, 14.651], [4.29, 2.54, 18.021], [6.476, 6.115, 18.578], [9.392, 6.915, 12.584], [2.283, 5.691, 21.817], [7.981, 4.672, 13.441], [8.627, 7.077, 20.12], [3.858, 1.717, 13.952]]}, "structure_after_r2SCAN": {"cell_angstrom": [10.5, 10.5, 33.0], "elements": "O O Si O O O O O O O Si O O O Si Si O O Si Si O O Si Si O O Si O Si Si O Si Si Si Si Si O Si Si O Si O Si O O O O O Si O O O O O O Si O O O O O O O Si O O Si O O O O O O Hf Hf Hf O O O Hf O O O O O Hf O O O Hf Hf Hf O O O Hf O O O O O Hf O O O O O O O Hf O O O O Hf O Hf O O Hf Hf O O O Hf O O O O O Hf O Hf Hf Hf Hf O Hf O O O Hf O Hf O O Tc O O Tc O O O Tc O Tc O O O Tc O O Tc O O O O O O O O Tc O Tc O O O O O O", "tags": "101000101101001011110110100000111000111111111010111100001000001000010111221122212111221111121222212112122121221211111212211122222221111211122221111111111111111111111111111111111111", "positions_angstrom": [[8.212, 8.818, 10.324], [10.096, 2.97, 6.392], [1.072, 9.804, 11.609], [10.276, 7.886, 8.515], [8.275, 9.634, 7.871], [0.673, 5.413, 7.633], [8.131, 4.856, 10.614], [6.567, 9.819, 5.726], [1.237, 6.229, 10.047], [3.728, 5.951, 16.374], [7.968, 6.648, 6.74], [2.289, 8.088, 17.176], [10.433, 0.871, 7.936], [6.603, 4.826, 8.732], [7.143, 9.332, 11.495], [10.237, 1.318, 6.381], [4.199, 3.038, 16.297], [8.29, 2.134, 10.233], [7.2, 1.962, 11.425], [2.273, 5.556, 11.11], [8.426, 7.992, 5.885], [3.708, 1.878, 11.348], [3.994, 3.191, 14.574], [3.906, 7.888, 8.29], [2.374, 10.394, 12.375], [9.047, 0.356, 5.757], [1.273, 0.52, 8.767], [5.052, 3.951, 6.911], [8.095, 9.594, 6.258], [8.754, 8.41, 8.823], [8.017, 2.242, 12.827], [4.815, 7.289, 11.02], [3.162, 2.655, 10.038], [2.573, 0.771, 6.227], [4.541, 2.48, 7.362], [5.128, 10.182, 6.392], [1.958, 3.06, 20.056], [2.874, 1.408, 12.641], [8.996, 3.551, 13.052], [6.331, 4.817, 16.157], [6.552, 4.689, 10.35], [5.84, 8.382, 11.697], [1.29, 3.773, 13.421], [2.906, 4.227, 10.366], [2.505, 3.921, 14.534], [2.347, 10.496, 7.663], [7.986, 9.131, 12.904], [4.578, 6.407, 8.142], [9.061, 3.567, 10.273], [9.901, 3.592, 11.653], [5.718, 5.955, 10.861], [6.171, 3.231, 11.053], [7.896, 7.128, 8.309], [5.435, 1.147, 7.074], [3.135, 2.264, 6.566], [9.962, 4.317, 7.354], [6.697, 0.404, 11.382], [4.354, 2.448, 8.968], [2.32, 7.533, 8.052], [6.473, 6.124, 6.383], [8.878, 5.3, 6.63], [1.109, 0.936, 5.546], [4.277, 8.26, 9.805], [0.96, 6.769, 8.527], [9.624, 3.639, 8.8], [4.681, 8.892, 7.277], [5.628, 5.337, 7.534], [1.827, 1.916, 9.446], [3.78, 10.468, 5.468], [10.15, 10.266, 12.243], [1.562, 2.35, 12.7], [0.873, 8.245, 12.059], [5.686, 5.207, 25.059], [6.941, 1.705, 26.64], [3.271, -0.219, 21.512], [5.802, 1.676, 22.904], [8.409, 5.209, 25.245], [5.686, 1.706, 25.058], [5.649, -0.044, 27.015], [0.791, 5.134, 22.928], [5.647, 6.962, 27.014], [7.208, 1.662, 21.378], [2.112, 8.538, 21.422], [9.863, 6.798, 23.215], [0.394, 3.458, 27.006], [9.525, 6.958, 25.533], [1.874, 6.884, 23.266], [4.758, 5.288, 21.488], [7.029, 3.389, 23.173], [3.367, 6.954, 21.807], [8.489, 0.009, 21.75], [6.943, 8.704, 26.64], [4.497, -0.062, 23.362], [3.161, 1.708, 25.254], [5.689, 8.702, 25.056], [9.523, 3.457, 25.532], [0.395, -0.043, 27.007], [7.088, 7.082, 23.239], [8.411, 8.706, 25.246], [9.78, 1.759, 21.534], [-0.106, 3.638, 18.477], [4.273, 6.96, 25.544], [9.836, 8.79, 21.544], [8.09, 6.956, 27.063], [2.835, 3.458, 27.066], [4.577, 6.976, 23.439], [5.647, 3.46, 27.015], [1.874, 3.264, 22.777], [8.088, 3.458, 27.058], [1.686, 8.706, 26.64], [1.82, 0.074, 22.91], [0.393, 6.957, 27.007], [10.915, 8.668, 18.9], [9.792, -0.016, 23.423], [6.081, 5.248, 23.0], [7.046, 0.009, 23.249], [0.596, 1.708, 23.004], [0.437, 5.202, 25.05], [7.658, 5.283, 21.66], [1.687, 5.205, 26.639], [6.942, 5.208, 26.64], [4.533, 3.467, 23.319], [7.314, 8.815, 21.384], [9.809, 3.553, 23.385], [9.524, -0.042, 25.534], [3.158, 8.71, 25.254], [2.834, -0.042, 27.069], [3.159, 5.209, 25.253], [0.434, 1.705, 25.052], [8.09, -0.044, 27.062], [4.275, -0.042, 25.545], [3.091, 1.396, 18.183], [8.474, 7.194, 21.716], [0.749, 8.677, 22.919], [5.939, 8.781, 22.967], [4.275, 3.46, 25.543], [0.963, 5.598, 16.164], [3.548, 3.628, 21.457], [10.873, 0.56, 17.623], [0.436, 8.703, 25.052], [8.407, 1.707, 25.246], [1.688, 1.707, 26.638], [2.833, 6.958, 27.067], [8.407, 3.33, 21.67], [9.041, 0.1, 19.646], [7.998, 3.753, 19.617], [3.725, 8.244, 18.33], [1.515, 5.054, 12.451], [5.43, 6.459, 14.044], [0.879, 4.341, 19.607], [1.427, 0.391, 20.25], [5.259, 3.869, 13.991], [10.286, 3.659, 14.071], [2.24, 6.631, 15.949], [3.719, 7.004, 19.51], [7.869, 5.361, 18.886], [7.822, 6.712, 15.118], [1.116, 9.981, 9.992], [5.198, 8.276, 17.543], [9.715, 8.491, 13.047], [1.598, 5.623, 18.826], [4.587, 8.698, 21.467], [10.68, -0.181, 19.11], [3.579, 9.683, 19.243], [4.231, 1.643, 21.414], [10.264, 4.686, 21.056], [5.79, 1.519, 18.094], [3.419, 6.635, 11.57], [2.281, 7.214, 14.386], [8.524, 5.274, 17.371], [4.324, 3.584, 19.298], [6.7, 5.519, 14.663], [10.191, 8.614, 14.645], [4.39, 2.432, 17.96], [6.265, 5.823, 18.778], [9.435, 6.875, 12.73], [2.204, 5.29, 21.357], [7.891, 4.667, 13.472], [8.775, 6.647, 19.715], [3.722, 1.656, 14.008]]}, "run_times": ["melt and quench of 2 cells with the learned potential PET-MAD, 64 runs (180 atoms): 2,883 to 8,793 s each on 4 vCPUs (AMD EPYC, Intel Xeon).", "r²SCAN relaxation, 114 runs (180 atoms): 167 to 1,161 s each on 16 vCPUs (AMD EPYC, Intel Xeon).", "HSE06 single point, 4 runs (180 atoms): 916 to 1,909 s each on 16 vCPUs (AMD EPYC, Intel Xeon).", "r²SCAN relaxation (180 atoms): 895 s on 16 vCPUs (AMD EPYC)."]}